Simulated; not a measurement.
{"formula": "CaP", "space_group": "P-6m2", "property": "piezoelectric response", "method": {"name": "r²SCAN, from the Berry phases and stresses of strained cells, the Born charges and the vibrations at Γ, at 0 K", "program": "dft", "known_error": "In our tests of r²SCAN on three crystals like wurtzite, d₃₃ was 2 to 20% from the measured one, and a soft crystal's coefficients, or those whose electrons' and atoms' parts largely cancel, can be much further off."}, "notes": ["The coefficients are the independent ones of one domain, in Voigt's notation, with x along a and y in the plane of a and b. e is for a held strain, and d for a free crystal. Both change sign in the inverted crystal."], "values": {"largest_longitudinal_e_C_per_m2": 0.27, "largest_longitudinal_d_pC_per_N": 4.1, "largest_shear_d_pC_per_N": 8.3, "size_of_hydrostatic_d_pC_per_N": 0.0, "largest_longitudinal_g_mV_m_per_N": 45.0, "largest_thickness_coupling_k2_percent": 0.7, "largest_shear_thickness_coupling_k2_percent": 2.4, "largest_clamped_film_e31f_C_per_m2": 0.38, "largest_harvesting_figure_GPa": 1.6, "e_C_per_m2": {"e22": -0.27}, "d_pC_per_N": {"d22": -4.1}, "elastic_constants_GPa": {"C11": 112, "C12": 46.8, "C13": 13.4, "C33": 111, "C44": 28.5}}, "structure": {"cell": {"a": 4.469, "c": 5.609}, "sites": [["Ca", "1a", 0, 0, 0], ["Ca", "1d", "1/3", "2/3", 0.5], ["P", "2i", "2/3", "1/3", 0.2093]], "relaxed_in": "r²SCAN", "starting_structure": "a calculated one from the Alexandria database"}, "ground_state": {"method": "r²SCAN", "program": "dft", "energy_above_hull_meV_per_atom": 42, "magnetic_order": "none"}, "notes_on_the_results": {"notes": ["The longitudinal e is largest in size along the lattice's [1 −1 0], at −0.27 C/m². Of that, +0.03 comes from the electrons with the atoms held, and −0.30 from the atoms' shifts, to which the vibration at 291 cm⁻¹ (55% Ca and 45% P, by kinetic energy) gives −0.38.", "A plate's most nearly longitudinal thickness vibration has a coupling k² of up to 0.7%, with the plate's normal along the lattice's [1 −1 0]. Along it, the static permittivity with the cell held is 10.1, and the stiffness against stretching is 112 GPa. A shear thickness vibration's k² is up to 2.4%, with the normal along a. Its motion is along (x, y, z) = (0.00, 1.00, 0.00), with an e of 0.27 C/m² in size and a stiffness at zero field of 32.7 GPa. The static permittivity along that normal is 10.1.", "In a film that its substrate holds in the plane, the transverse coefficient e₃₁,f, which is the charge on its faces for a stretch in the plane, is up to 0.38 C/m² in size, with the film's normal along the lattice's [1 −1 0]. With that normal, e₃₁,f is +0.38 C/m² for a stretch along (x, y, z) = (0.50, 0.87, 0.00), against +0.03 for one across that. Of the +0.38, −0.04 comes from the electrons with the atoms held, and +0.42 from the atoms' shifts, to which the vibration at 291 cm⁻¹ (55% Ca and 45% P, by kinetic energy) gives +0.54. The harvesting figure e₃₁,f²/ε is up to 1.6 GPa, with the normal along the lattice's [1 −1 0], where the film's relative permittivity is 10.2.", "In size, the largest longitudinal d is 4.1 pC/N, along the lattice's [1 −1 0]. The largest voltage coefficient g of a plate with electrodes on its faces, which is d over the free crystal's permittivity, both along its normal, is 45.0 mV m/N, along the lattice's [1 −1 0]. The largest shear coefficient of any cut is 8.3 pC/N in size, with the field along a, and the shear in a plane that contains the field. The crystal isn't polar, so an equal pressure on all sides gives no polarisation.", "The remaining notes are on the crystal's structure and ground state.", "The crystal lies 42 meV per atom above another structure of this formula, one from the Materials Project in space group P-62m.", "At its size, the gap in r²SCAN is typically 20 to 40% too narrow, by our tests, and can be under half the real one."]}, "run_times": {"this_property": ["r²SCAN DFPT Γ-point phonons, permittivity and Born charges with their ground state (4 atoms, 180 k-points, 800-point k-mesh for the density and further k-points of its own for the field's response): 69 s on 4 vCPUs (Intel Xeon).", "r²SCAN single point with Berry-phase polarisation, 5 runs (4 atoms, 384 k-points): 10 to 19 s each on 4 vCPUs (Intel Xeon), summing to 68 s.", "Together these used 9.1 vCPU-minutes."]}}